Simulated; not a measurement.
{"formula": "ScAgGaSn", "space_group": "Pmmm", "property": "plasma frequency and Fermi velocity", "method": {"name": "r²SCAN", "program": "The DFT code and BoltzTraP2 26.3.1", "known_error": "In our tests on 28 metals, its plasma frequencies missed the measured ones by 13% in the median and were mostly too high, most of all in the magnets Fe and FeSn, at 1.7 and 2.6 times the measured."}, "notes": ["BoltzTraP2 interpolated the bands from 432 irreducible k-points. The sums over the Fermi surface are at 300 K, without spin–orbit coupling. The plasma frequency is Drude's, unscreened. All electrons are taken to have one mean free path λ, which isn't calculated. Correlations that make electrons heavier are left out.", "The remaining notes are on the crystal's structure and ground state.", "r²SCAN puts grey tin, the reference for Sn, about 0.1 eV per atom too far below white tin, the metal (against the real difference in Mehl et al., arXiv:2010.07168). So a metal's formation energy can be about 0.1 eV too high for each Sn atom, as our fit to measured intermetallics also finds, with a wide scatter. That changes its energy above the hull only where elemental Sn is a competing phase."], "values": {"plasma_frequency_eV": 5.71, "rms_fermi_velocity_1e5_m_per_s": 8.52, "resistivity_times_mean_free_path_1e-16_ohm_m2": 13.5, "lowest_plasma_frequency_eV": 5.57, "highest_plasma_frequency_eV": 5.98, "resistivity_times_mean_free_path_along_best_axis_1e-16_ohm_m2": 11.5, "resistivity_times_mean_free_path_along_worst_axis_1e-16_ohm_m2": 14.7}, "structure": {"cell": {"a": 4.164, "b": 4.32, "c": 4.32}, "sites": [["Sc", "1a", 0, 0, 0], ["Ag", "1g", 0, 0.5, 0.5], ["Ga", "1d", 0.5, 0, 0.5], ["Sn", "1f", 0.5, 0.5, 0]], "relaxed_in": "r²SCAN", "starting_structure": "a calculated one from the Alexandria database"}, "ground_state": {"method": "r²SCAN", "program": "dft", "energy_above_hull_meV_per_atom": 48, "magnetic_order": "none"}, "notes_on_the_results": {"notes": ["The plasma frequency is 5.98 eV along a, 5.59 along c and 5.57 along b, with a root mean square of 5.71. On their own k-mesh, these sums have 0.33 states per eV and atom at the Fermi level.", "The resistivity times λ is 11.5 × 10⁻¹⁶ Ω m² along a, 14.7 along c and 14.7 along b, with a harmonic mean of 13.5."]}, "run_times": {"this_property": ["r²SCAN single point with band energies, 3 runs (4 atoms, 588 k-points): from 10 s (bands at 164 k-points) to 14 s (bands at 320 k-points) on 4 vCPUs (AMD EPYC), summing to 36 s.", "BoltzTraP2, band interpolation and Boltzmann transport, 2 runs (4 atoms, 3 bands): 7 s (164 irreducible k-points) and 8 s (432 irreducible k-points) on 4 vCPUs (AMD EPYC).", "Together these used 3.4 vCPU-minutes."]}}